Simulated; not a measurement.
{"material": "CoAl(110) on Pt₂Si(112) (ThH₂ structure)", "family": "metal films on ceramics with which they would react", "design": {"metal": "CoAl(110)", "substrate": "Pt2Si(112)"}, "interface": "CoAl(110) on Pt₂Si(112) (ThH₂ structure)", "metal_structure": "caesium chloride", "model": "A clean film on a clean face, at 0 K. It is strained to a common cell with at least six of its atoms to a layer, and never to a smaller one or a multiple of that, even where the two lattices match, so it usually meets the face at many different sites. The work of adhesion is the work to part them, or twice the metal's surface energy if that is less. The contact angle follows from it by the Young–Dupré equation.", "method": "r²SCAN+rVV10 with PAW at 450 eV, in the DFT code. The learned potential PET-MAD searched for the face's reconstruction and the film's placing, and DFT relaxed the lowest that it found, with the ceramic's lower half held and the film's outer layers rigid. There is no dipole correction. Each material's crystal and surface energy, and an insulator's band edges, were calculated once beforehand, and aren't among this design's timed runs.", "check_against_measurements": {"summary": "This method failed its check. On 45 pairs that would react, changes in the work of adhesion were 1.3 J/m² from those of liquid drops, mostly read at second hand, where 0.45 was allowed and predicting none gives 0.94. Under half of the large changes had the right sign. The drops' works were divided by 0.78, for temperature. A real drop lies on the products of its reaction, while this film lies on the unreacted crystal. The angle was not scored, and the height and any barrier are unchecked.", "properties": {}}, "warnings": ["The film is perfectly ordered, and none of its elements is let gather at a face. Its contact angle is only formal."], "work_of_adhesion_J_per_m2": 3.71, "work_to_part_J_per_m2": 3.71, "work_to_part_before_sides_relax_J_per_m2": 4.04, "work_to_part_by_PET_MAD_J_per_m2": 3.25, "given_back_as_sides_relax_J_per_m2": {"film": 0.2, "ceramic": 0.12}, "contact_angle_degrees": 67, "metal_surface_energy_J_per_m2": 2.67, "ceramic_surface_energy_mean_of_both_faces_J_per_m2": 1.81, "first_layer_above_highest_ceramic_atom_angstrom": 1.97, "first_layer_to_nearest_ceramic_atom": {"Al–Si": {"least_angstrom": 2.59, "mean_angstrom": 2.94, "film_atoms": 6, "film_atoms_near_the_least": 4, "near_means_within_angstrom": 0.35}, "Al–Pt": {"least_angstrom": 2.53, "mean_angstrom": 2.55, "film_atoms": 6, "film_atoms_near_the_least": 6, "near_means_within_angstrom": 0.35}, "Co–Si": {"least_angstrom": 2.36, "mean_angstrom": 2.77, "film_atoms": 6, "film_atoms_near_the_least": 4, "near_means_within_angstrom": 0.35}, "Co–Pt": {"least_angstrom": 2.52, "mean_angstrom": 2.64, "film_atoms": 6, "film_atoms_near_the_least": 6, "near_means_within_angstrom": 0.35}}, "in_the_top_angstrom_of_a_cell_of_the_bare_face": "1 Si and 2 Pt", "area_angstrom2": 67.9, "film_principal_strains": [0.0206, -0.0126], "angle_as_laid_between_film_shortest_in_plane_bond_and_face_shortest_repeat_degrees": 34.4, "k_mesh": [4, 3, 1], "crystals": ["Pt₂Si is indexed in I4/mmm, with a = 3.935 Å, c = 5.933 Å, as DFT relaxed it. It started from the Crystallography Open Database's entry 1539010, which PET-MAD relaxed first.", "CoAl is indexed in Pm-3m, with a = 2.818 Å, as DFT relaxed it. It started from the Materials Project's entry mp-284, which PET-MAD relaxed first."], "structure_relaxed_by_PET_MAD": {"cell_angstrom": [[-5.564, 4.067, 0.0], [-5.564, -8.134, 0.0], [0.0, 0.0, 27.25]], "elements": ["Si", "Si", "Si", "Pt", "Pt", "Pt", "Pt", "Pt", "Pt", "Si", "Si", "Si", "Pt", "Pt", "Pt", "Pt", "Pt", "Pt", "Si", "Si", "Si", "Pt", "Pt", "Pt", "Pt", "Pt", "Pt", "Pt", "Pt", "Pt", "Pt", "Pt", "Pt", "Si", "Si", "Si", "Pt", "Pt", "Pt", "Pt", "Pt", "Pt", "Si", "Si", "Si", "Al", "Al", "Al", "Al", "Al", "Al", "Co", "Co", "Co", "Co", "Co", "Co", "Al", "Al", "Al", "Al", "Al", "Al", "Co", "Co", "Co", "Co", "Co", "Co", "Al", "Al", "Al", "Al", "Al", "Al", "Co", "Co", "Co", "Co", "Co", "Co", "Al", "Al", "Al", "Al", "Al", "Al", "Co", "Co", "Co", "Co", "Co", "Co"], "positions_angstrom": [[-8.349, -1.645, 5.5], [-8.349, -5.712, 5.5], [-2.785, -1.645, 5.5], [-9.694, -3.678, 5.642], [-4.129, 0.389, 5.642], [-4.129, -3.678, 5.642], [-7.008, -3.678, 5.645], [-1.443, 0.389, 5.645], [-7.008, 0.389, 5.645], [-5.566, -3.677, 7.542], [-5.566, -7.744, 7.542], [-5.566, 0.39, 7.542], [-6.951, -1.644, 7.583], [-6.951, -5.711, 7.583], [-1.387, -1.644, 7.583], [-4.179, -5.71, 7.583], [-4.179, 2.424, 7.583], [-4.179, -1.644, 7.583], [-8.346, -1.643, 9.574], [-8.346, -5.71, 9.574], [-2.782, -1.643, 9.574], [-9.738, -3.676, 9.574], [-4.173, 0.391, 9.574], [-4.173, -3.676, 9.574], [-6.955, -3.676, 9.574], [-1.391, 0.391, 9.574], [-6.955, 0.391, 9.574], [-6.979, -1.637, 11.646], [-6.93, -5.73, 11.542], [-1.398, -1.627, 11.62], [-4.151, -5.718, 11.647], [-4.169, 2.405, 11.62], [-4.201, -1.625, 11.541], [-5.564, -3.677, 11.591], [-5.509, -7.746, 11.64], [-5.62, 0.394, 11.639], [-9.753, -3.704, 13.754], [-4.188, 0.362, 13.603], [-4.169, -3.611, 13.553], [-6.956, -3.748, 13.555], [-1.376, 0.413, 13.604], [-6.937, 0.414, 13.753], [-8.344, -1.644, 13.8], [-8.276, -5.746, 13.606], [-2.851, -1.612, 13.605], [-3.786, 3.085, 15.87], [-6.42, -1.026, 15.763], [-2.78, 0.389, 15.813], [-10.271, -2.263, 15.762], [-5.563, -3.679, 15.696], [-7.339, 1.76, 15.87], [-5.118, 1.027, 15.875], [-7.947, -2.958, 15.796], [-4.068, -1.687, 15.641], [-6.006, 3.815, 15.874], [-7.055, -5.669, 15.643], [-8.742, -0.33, 15.796], [-5.564, 2.423, 17.804], [-8.346, -1.644, 17.78], [-4.63, -0.324, 17.76], [-0.934, 1.102, 17.76], [-7.425, -4.362, 17.744], [-3.704, -2.993, 17.744], [-3.25, 1.732, 17.794], [-6.029, -2.346, 17.756], [-2.313, -0.955, 17.794], [-9.744, -3.658, 17.81], [-5.099, -5.01, 17.756], [-6.948, 0.368, 17.81], [-3.709, 3.1, 19.758], [-6.491, -0.967, 19.758], [-2.782, 0.389, 19.758], [-10.201, -2.322, 19.758], [-5.564, -3.678, 19.758], [-7.419, 1.744, 19.758], [-5.1, 1.067, 19.758], [-7.882, -3.0, 19.758], [-4.173, -1.645, 19.758], [-6.028, 3.778, 19.758], [-6.955, -5.712, 19.758], [-8.81, -0.289, 19.758], [-5.564, 2.422, 21.75], [-8.346, -1.645, 21.75], [-4.637, -0.289, 21.75], [-0.927, 1.067, 21.75], [-7.419, -4.356, 21.75], [-3.709, -3.0, 21.75], [-3.246, 1.744, 21.75], [-6.028, -2.322, 21.75], [-2.318, -0.967, 21.75], [-9.737, -3.678, 21.75], [-5.1, -5.034, 21.75], [-6.955, 0.389, 21.75]]}, "structure_relaxed_by_DFT": {"cell_angstrom": [[-5.564, 4.067, 0.0], [-5.564, -8.134, 0.0], [0.0, 0.0, 27.25]], "elements": ["Si", "Si", "Si", "Pt", "Pt", "Pt", "Pt", "Pt", "Pt", "Si", "Si", "Si", "Pt", "Pt", "Pt", "Pt", "Pt", "Pt", "Si", "Si", "Si", "Pt", "Pt", "Pt", "Pt", "Pt", "Pt", "Pt", "Pt", "Pt", "Pt", "Pt", "Pt", "Si", "Si", "Si", "Pt", "Pt", "Pt", "Pt", "Pt", "Pt", "Si", "Si", "Si", "Al", "Al", "Al", "Al", "Al", "Al", "Co", "Co", "Co", "Co", "Co", "Co", "Al", "Al", "Al", "Al", "Al", "Al", "Co", "Co", "Co", "Co", "Co", "Co", "Al", "Al", "Al", "Al", "Al", "Al", "Co", "Co", "Co", "Co", "Co", "Co", "Al", "Al", "Al", "Al", "Al", "Al", "Co", "Co", "Co", "Co", "Co", "Co"], "positions_angstrom": [[-8.349, -1.645, 5.5], [-8.349, -5.712, 5.5], [-2.785, -1.645, 5.5], [-9.694, -3.678, 5.642], [-4.129, 0.389, 5.642], [-4.129, -3.678, 5.642], [-7.008, -3.678, 5.645], [-1.443, 0.389, 5.645], [-7.008, 0.389, 5.645], [-5.566, -3.677, 7.542], [-5.566, -7.744, 7.542], [-5.566, 0.39, 7.542], [-6.951, -1.644, 7.583], [-6.951, -5.711, 7.583], [-1.387, -1.644, 7.583], [-4.179, -5.71, 7.583], [-4.179, 2.424, 7.583], [-4.179, -1.644, 7.583], [-8.346, -1.643, 9.574], [-8.346, -5.71, 9.574], [-2.782, -1.643, 9.574], [-9.738, -3.676, 9.574], [-4.173, 0.391, 9.574], [-4.173, -3.676, 9.574], [-6.955, -3.676, 9.574], [-1.391, 0.391, 9.574], [-6.955, 0.391, 9.574], [-6.982, -1.636, 11.635], [-6.924, -5.73, 11.528], [-1.401, -1.632, 11.598], [-4.147, -5.717, 11.635], [-4.163, 2.412, 11.598], [-4.205, -1.623, 11.528], [-5.564, -3.677, 11.559], [-5.513, -7.749, 11.598], [-5.616, 0.396, 11.599], [-9.745, -3.713, 13.7], [-4.19, 0.385, 13.568], [-4.175, -3.601, 13.52], [-6.954, -3.753, 13.52], [-1.373, 0.396, 13.568], [-6.947, 0.426, 13.7], [-8.346, -1.643, 13.771], [-8.273, -5.758, 13.591], [-2.855, -1.595, 13.591], [-3.785, 3.089, 15.833], [-6.42, -1.021, 15.712], [-2.782, 0.39, 15.766], [-10.272, -2.266, 15.712], [-5.564, -3.677, 15.653], [-7.343, 1.757, 15.833], [-5.121, 1.031, 15.816], [-7.96, -2.956, 15.754], [-4.066, -1.704, 15.612], [-6.007, 3.815, 15.816], [-7.062, -5.651, 15.612], [-8.732, -0.331, 15.754], [-5.564, 2.423, 17.749], [-8.346, -1.644, 17.728], [-4.632, -0.322, 17.708], [-0.931, 1.102, 17.708], [-7.427, -4.358, 17.698], [-3.701, -2.996, 17.698], [-3.251, 1.73, 17.735], [-6.024, -2.344, 17.691], [-2.312, -0.951, 17.735], [-9.747, -3.654, 17.755], [-5.104, -5.011, 17.691], [-6.945, 0.367, 17.755], [-3.709, 3.101, 19.705], [-6.491, -0.966, 19.705], [-2.781, 0.39, 19.705], [-10.201, -2.321, 19.705], [-5.564, -3.677, 19.705], [-7.418, 1.746, 19.705], [-5.1, 1.068, 19.705], [-7.882, -2.999, 19.705], [-4.173, -1.644, 19.705], [-6.027, 3.779, 19.705], [-6.955, -5.711, 19.705], [-8.81, -0.288, 19.705], [-5.564, 2.423, 21.698], [-8.346, -1.644, 21.698], [-4.636, -0.288, 21.698], [-0.927, 1.068, 21.698], [-7.418, -4.355, 21.698], [-3.709, -2.999, 21.698], [-3.245, 1.746, 21.698], [-6.027, -2.321, 21.698], [-2.318, -0.966, 21.698], [-9.737, -3.677, 21.698], [-5.1, -5.033, 21.698], [-6.955, 0.39, 21.698]]}, "notes_on_the_results": {"warnings": ["The ceramic itself would cleave for less than the work of adhesion, at 3.62 J/m².", "By PET-MAD's energies of known phases, these two would react, by 0.13 eV an atom. This is their contact before any new phase has grown."]}, "run_times": ["search of a film's placings with PET-MAD (93 atoms): 61 s on 16 vCPUs (AMD EPYC).", "r²SCAN+rVV10 relaxation of a slab, 5 runs (45 to 93 atoms): 33 to 204 s each on 16 vCPUs (Intel Xeon)."]}